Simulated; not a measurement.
{"formula": "Ba3Ir2O7", "space_group": "I4/mmm", "property": "Mössbauer parameters", "of": {"nucleus": "193Ir"}, "method": {"name": "r²SCAN", "program": "dft", "known_error": "These runs use the DFT code's usual PAW data, as the ground state did."}, "notes": ["The hyperfine field rests on the calculated magnetic order, leaves out its orbital and dipolar parts, which can be as large, and isn't given as a value. It has hardly been tested at this nucleus, and may be several times off.", "Spin–orbit coupling is left out, which can move the gradients at and beside Ir. In our tests it moved some heavy elements' by next to nothing, and Bi's in Bi₂Se₃ by over half.", "The gradients are those of the magnetic state, whose order, uneven filling of the orbitals or slight distortion can give a site a gradient or an asymmetry that the structure's symmetry forbids.", "The gradient at Ir depends on how its open d shell is filled, which spin–orbit coupling, left out here, can change. In our tests on four salts of Fe with nearly degenerate d orbitals, the splittings were mostly 1.6 to 3 times too large.", "The remaining notes are on the crystal's structure and ground state.", "Without a U, r²SCAN can turn an insulating oxide or halide with moments into a metal.", "The magnetic orders were compared without spin–orbit coupling, which is strong on Ir, and can change which is lowest.", "r²SCAN can give a metal moments that are too large, or that the real one lacks, and can choose the wrong order."], "values": {"sites": {"Ir": {"isomer_shift_mm_per_s": -1.53, "quadrupole_splitting_mm_per_s": -1.2, "Vzz_1e21_V_per_m2": -7.78, "asymmetry": 0, "Vzz_axis": "along c (towards a neighbouring O)", "contact_hyperfine_field_T": null}}}, "structure": {"cell": {"a": 4.014, "c": 21.484}, "sites": [["Ba", "2a", 0, 0, 0], ["Ba", "4e", 0, 0, 0.1842], ["Ir", "4e", 0, 0, 0.4037], ["O", "2b", 0, 0, 0.5], ["O", "4e", 0, 0, 0.3095], ["O", "8g", 0, 0.5, 0.0958]], "relaxed_in": "r²SCAN", "starting_structure": "a calculated one from the Alexandria database"}, "ground_state": {"method": "r²SCAN", "program": "dft", "energy_above_hull_meV_per_atom": 55, "magnetic_order": "antiferromagnetic"}, "notes_on_the_results": {"notes": ["The parameters are for atoms at rest. Velocities are for the γ ray of 73 keV. The splitting has the sign of eQVzz, for the ground level's tabulated quadrupole moment Q of +751 mb (Stone, IAEA, INDC(NDS)-0833, 2021).", "At Ir, a coarser mesh of k-points changes the quadrupole splitting by 0.08 mm/s.", "At Ir the calculation gives a contact hyperfine field of size 25.9 T.", "By Löwdin's projections in the DFT code, Ir's d orbitals hold 7.03 electrons, and dxy + dx²−y² − (dxz + dyz)/2 − dz² is −0.07, with z along the axis of Vzz. These counts move charge from anions to cations, so they compare only between sites with like neighbours, and to about 0.03 electron. A positive imbalance makes Vzz more positive, but uneven p orbitals, which aren't counted, often outweigh it.", "The isomer shift is against Ir metal, from the density at the nucleus by a straight line that is fitted to the measured shifts of 7 sites. So few sites make the known error itself unsure, and five of them are complex ions, which we calculated in salts of our own choice."]}, "run_times": {"this_property": ["r²SCAN single point with electric field gradients (12 atoms, 1,024 k-points, spin-polarised): 5.7 min on 4 vCPUs (Intel Xeon).", "r²SCAN single point with electric field gradients on a coarser k-mesh as a check (12 atoms, 576 k-points, spin-polarised): 3.0 min on 4 vCPUs (Intel Xeon).", "r²SCAN single point (12 atoms, 576 k-points, spin-polarised): 34 s on 16 vCPUs (AMD EPYC).", "Together these used 44 vCPU-minutes."]}}